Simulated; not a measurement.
{"formula": "RbYS2", "space_group": "R-3m", "property": "dielectric response", "method": {"name": "r²SCAN perturbation theory for the field, and r²SCAN+rVV10 finite displacements for the vibrations, at 0 K", "program": "dft", "known_error": "In our tests against measurements, in r²SCAN, electronic permittivities of main-group and closed-shell compounds were typically 4% too high (65 crystals), and static ones under 20 were 4% off (85, mostly measured at room temperature)."}, "notes": ["The indices and the reflectance, at normal incidence, hold well below the gap and above the vibrations, and the polarisability is by Clausius and Mossotti's relation. A single permittivity is a mean over directions, and the single index and the reflectance follow from the mean electronic permittivity. The principal indices are listed lowest first, and the birefringence is their spread.", "Tensors have x along a and y in the plane of a and b, and a Born tensor is that of the atom at its site's listed position, with a row for each direction of the field.", "The listed frequencies are harmonic, at Γ and transverse, with each degenerate set given once. Stability away from Γ wasn't calculated.", "The remaining notes are on the crystal's structure and ground state.", "The gap in r²SCAN+rVV10 is typically 20 to 30% too narrow, by our tests."], "structure": {"cell": {"a": 4.046, "c": 22.828}, "sites": [["Rb", "3a", 0, 0, 0], ["Y", "3b", 0, 0, 0.5], ["S", "6c", 0, 0, 0.2313]], "relaxed_in": "r²SCAN+rVV10", "starting_structure": "a measured one from the Crystallography Open Database"}, "values": {"static_permittivity": 10.6, "electronic_permittivity": 4.45, "ionic_permittivity": 6.15, "refractive_index": 2.11, "principal_refractive_indices": [1.969, 2.175, 2.175], "birefringence": 0.206, "reflectance_below_the_gap": 0.127, "electronic_polarisability_Å3_per_formula_unit": 13.8, "static_permittivity_tensor": [[12.3, 0, 0], [0, 12.3, 0], [0, 0, 7.18]], "electronic_permittivity_tensor": [[4.73, 0, 0], [0, 4.73, 0], [0, 0, 3.88]], "born_charges_e": [{"site": "Rb", "mean": 1.29, "tensor": [[1.03, 0, 0], [0, 1.03, 0], [0, 0, 1.81]]}, {"site": "Y", "mean": 3.41, "tensor": [[4.16, 0, 0], [0, 4.16, 0], [0, 0, 1.92]]}, {"site": "S", "mean": -2.35, "tensor": [[-2.59, 0, 0], [0, -2.59, 0], [0, 0, -1.86]]}], "infrared_active_frequencies_cm-1": [81, 133, 195, 268], "permittivity_that_each_adds": [0.03, 0.63, 5.02, 0.47], "other_optical_frequencies_cm-1": [213, 277], "highest_polar_longitudinal_frequency_cm-1": 318}, "ground_state": {"method": "r²SCAN+rVV10", "program": "dft", "energy_above_hull_meV_per_atom": 0, "magnetic_order": "none"}, "notes_on_the_results": {"notes": ["Of the 6.15 that the ions add to the mean permittivity, 5.02 comes from the vibration at 195 cm⁻¹ (kinetic energy 66% S and 33% Y) and 0.63 from that at 133 cm⁻¹ (64% Rb, 19% S and 18% Y). The polar vibrations' mean frequency, weighted by what each adds and taken over inverse squares, is 187 cm⁻¹.", "The lowest optical vibration's kinetic energy is 63% Rb and 30% Y, and the highest one's 100% S.", "The structure's symmetry forbids piezoelectricity."]}, "run_times": {"this_property": ["r²SCAN+rVV10 finite-difference Γ-point phonons with their ground state (4 atoms, 100 k-points): 16 s on 4 vCPUs (AMD EPYC).", "r²SCAN DFPT permittivity and Born charges with their ground state (4 atoms, 100 k-points, further k-points of its own for the field's response): 15 s on 4 vCPUs (AMD EPYC).", "Together these used 2.1 vCPU-minutes."]}}